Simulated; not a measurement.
{"formula": "Rb3Pm2SmO6", "space_group": "C2/m", "property": "electric field gradients and quadrupole couplings", "method": {"name": "r²SCAN", "program": "our DFT code", "known_error": "In our tests on 74 crystals, 83 quadrupole couplings of various elements lay typically 10% from the measured ones, and within 25% four times in five, though small ones can be far off."}, "notes": ["The gradients are for atoms at rest. Vzz is the tensor's principal value of largest size. A coupling is the size of eQVzz/h, for the isotope's tabulated quadrupole moment Q (Stone, IAEA, INDC(NDS)-0833, 2021). A site's number counts its element's sites in the structure's order.", "Any hyperfine field from the 4f moments of Pm and Sm is left out.", "The remaining notes are on the crystal's structure and ground state.", "Pm and Sm are calculated as trivalent, with their 4f electrons held in the core, so those moments and levels are left out. Their PAW files are pslibrary's, regenerated with an added f projector that was set by agreement with VASP.", "Sm's empty 4f level may really lie below the conduction band, and narrow the gap.", "The gap in r²SCAN is usually too narrow, unless a real 4f level lies inside it."], "values": {"sites": {"Rb1": {"Vzz_1e21_V_per_m2": -10.5, "asymmetry": 0.01, "Vzz_axis": "at 44° to its shortest bond (to O)", "isotope": "87Rb", "quadrupole_coupling_size_MHz": 33.8, "highest_NQR_line_MHz": 16.9}, "Rb2": {"Vzz_1e21_V_per_m2": -10.5, "asymmetry": 0.0, "Vzz_axis": "at 44° to its shortest bond (to O)", "isotope": "87Rb", "quadrupole_coupling_size_MHz": 33.7, "highest_NQR_line_MHz": 16.9}, "Pm": {"Vzz_1e21_V_per_m2": null}, "Sm": {"Vzz_1e21_V_per_m2": null}, "O1": {"Vzz_1e21_V_per_m2": 0.47, "asymmetry": 0.12, "isotope": "17O", "quadrupole_coupling_size_MHz": 0.294, "highest_NQR_line_MHz": 0.088}, "O2": {"Vzz_1e21_V_per_m2": 0.48, "asymmetry": 0.13, "isotope": "17O", "quadrupole_coupling_size_MHz": 0.297, "highest_NQR_line_MHz": 0.089}}}, "structure": {"cell": {"a": 6.239, "b": 10.807, "c": 6.87, "beta": 107.62}, "sites": [["Rb", "2a", 0, 0, 0], ["Rb", "4g", 0, 0.3336, 0], ["Pm", "4h", 0, 0.1667, 0.5], ["Sm", "2d", 0, 0.5, 0.5], ["O", "4i", 0.2289, 0, 0.6807], ["O", "8j", 0.2259, 0.3343, 0.6807]], "relaxed_in": "r²SCAN", "starting_structure": "a calculated one from the Alexandria database"}, "ground_state": {"method": "r²SCAN", "program": "our DFT code", "energy_above_hull_meV_per_atom": 0, "magnetic_order_without_4f_moments": "none"}, "notes_on_the_results": {"notes": ["In 10²¹ V/m², Vzz comes out as +17.4 (asymmetry 0.00) at Pm and +16.7 (asymmetry 0.00) at Sm. That isn't given as a value, since the 4f electrons are frozen as a round shell, which leaves out their own gradient."]}, "run_times": {"this_property": ["Our DFT code, r²SCAN single point with electric field gradients (12 atoms, 180 k-points): 14 s on 4 vCPUs (Intel Xeon)."]}}